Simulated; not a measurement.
{"subject": "Diffusion of one W adatom at an A step (with a square microfacet) of Ti(0001)", "series": ["Adatoms at an A step (with a square microfacet) of Ti(0001), in which the adatom changes", "W adatoms at an A step (with a square microfacet) of metals' close-packed faces, in which the substrate's metal changes"], "substrate": "The cell has Ti₁₀₈ and one adatom, in 8.70 × 20.62 Å at 90°, and is 25.1 Å high. It was cut from the hcp crystal (a = 2.901 Å in PBEsol, and r²SCAN+rVV10's c/a of 1.580), with close-packed rows along x, and its lowest 54 atoms are held. The slab is the vicinal (1 0 -1 8) face, whose straight steps have no kinks and lie only four or five rows apart. In PBEsol the slab's moments of over 0.3 μB are of both signs. The clean slab was relaxed in each semilocal method, also from one random shake, which found nothing lower by over 0.02 eV. No other reconstruction was tried, whatever the real face does.", "method": {"PBEsol": "Plane-wave PAW in the DFT code, with a cutoff of 420 eV (the middle of a smooth one), 4 × 2 k-points shifted off Γ, Gaussian smearing of 0.15 eV extrapolated to zero, and a dipole correction. Spin is collinear, with a free moment. Each site and saddle is converged to 0.03 eV/Å on DFT's own forces, and each saddle's DFT curvature along its path is negative or nearly zero, unless a doubt says otherwise. Forces had an SCF tolerance of 1e-6 eV an atom, which is looser than the default. Each energy had the default, and the program's search for lower electronic states. In a magnetic slab that search keeps the order of the slab's moments.", "r²SCAN+rVV10": "Converged in the same way at its own lattice constant (+0.9%), with a cutoff of 450 eV. Its points began at PBEsol's, and it had no search of its own for other sites or paths.", "RPBE": "Converged in the same way at its own lattice constant (+2.3%), with a cutoff of 420 eV. Its points began at PBEsol's, and it had no search of its own for other sites or paths.", "search": "The learned potential PET-MAD-S v1.6.0 and then PET-OMAD-S v1.0.0, corrected to this case's 89 PBEsol points, proposed the structures. From 20 unlike places it found 6 sites and traced 7 paths between sites, and 2 exchanges with one surface atom, of which DFT followed the lowest if it came within about 0.6 eV of the hops. Every energy here is DFT's, but which sites a saddle joins, and the stability of each point in other directions, rest on that corrected potential.", "left_out": "The energies have no zero-point or thermal part, and no spin–orbit coupling. The cell is neutral, and the surface has no defects but those named."}, "known_errors": ["Against 5 measured barriers along steps, r²SCAN+rVV10's median error is 35% (0.27 eV), and against 10 measured Ehrlich–Schwoebel barriers it is 0.15 eV (120% of their mean size), with 0.68 eV the worst. PBEsol's are 39% and 136%, and RPBE's 30% and 98%. Always guessing the median measured value would err by 18% and 0.05 eV (44%), so both miss our marks. It was noticed afterwards that one measured descent probably counts from a trap at the step's brink. Counted so, r²SCAN+rVV10's median error falls to 0.10 eV (85%), which still misses. Real steps have kinks, at which descent can be easier. On flat faces, mostly of metals, r²SCAN+rVV10's barriers have a median error of 26% against 87 measurements, which misses our mark of 20%.", "Against 26 measured adsorption energies of metal atoms, nearly all on metals, r²SCAN+rVV10's median error is 26% (0.53 eV; always guessing the measured median gives 15%), and it binds too strongly in 21. That misses our mark of 10%.", "A harder search from other starts, begun on another potential, was made for 7 random cases of this sort (1 slower one had not ended, and may do worse). It changed none of 27 barriers by over 0.03 eV, and 1 more had a value in only one of the searches. Rearranged structures are only met by chance, and it met one over 0.1 eV below the usual search's lowest in none of those cases.", "In 4 random cases at steps, one more layer with a finer k-mesh and more vacuum changed barriers by a mean of 0.02 eV (4% of their mean size) and at most 0.05 eV, and adsorption energies by a mean of 0.01 eV (1% or less of their mean size) and at most 0.01 eV. It changed one case's Ehrlich–Schwoebel barriers by more, from +0.09 to -0.06 eV by a hop, and from -0.07 to -0.16 by exchange. Wider terraces weren't tried. "], "meanings": "An adsorption energy is from the clean slab and the free atom, and is negative where the atom binds. The terrace's hop runs along the step, between the first and second rows behind the edge's own. A barrier for descending counts from the lowest site at the brink, or from the terrace's if the brink has none. An Ehrlich–Schwoebel barrier is the descent's saddle less that of the terrace's hop. In an exchange the adatom takes the place of an atom of the edge, and pushes it out to the step's foot. Exchange on the terrace and along the foot isn't covered, though on some (100) faces it is the terrace's easier move.", "doubts": ["Some of these results are doubtful; see the notes after them."], "energies_eV": {"barrier for hopping along the step's foot": {"PBEsol": 0.443, "r²SCAN+rVV10": 0.739, "RPBE": 0.61}, "barrier for descending by exchange": {"PBEsol": 0.025, "r²SCAN+rVV10": 0.001, "RPBE": 0.048}, "adsorption energy at the step's foot": {"PBEsol": -7.769, "r²SCAN+rVV10": -6.766, "RPBE": -6.392}, "adsorption energy in the rearranged structure": {"PBEsol": -8.221}}, "not_found": ["PBEsol has no barrier for hopping on the terrace, as its search found no stable site or no path for that.", "PBEsol has no barrier for descending by a hop, as its search was stopped before it had converged both the site and the saddle."], "agreement_between_methods": ["The barrier for hopping along the step's foot spans 0.296 eV among these 3 methods, or 50% of their mean size.", "The adsorption energy at the step's foot spans 1.377 eV among these 3 methods, or 20% of their mean size.", "They agree on the sign of each energy that more than one of them gives."], "sites_and_saddles_in_PBEsol": {"site at the brink": {"nearest_neighbours_A": "1 Ti at 2.30, 1 Ti at 2.40, 1 Ti at 2.55", "distance_beyond_the_edge's_row_A": -1.19, "height_over_the_edge's_row_A": 1.57, "most_displaced_atom_of_the_slab": "Ti, by 0.38 Å", "adatom's_Hirshfeld_moment_muB_along_the_top_layer's": 0.01, "change_in_the_work_function_eV": 0.01, "atoms_around_the_adatom_A": "W 0.00 0.00 0.00; Ti 0.46 1.89 -1.24; Ti -1.02 -0.82 -2.01; Ti 1.77 -0.73 -1.69; Ti -2.27 1.36 -1.09; Ti 3.37 1.40 -1.19; Ti -0.89 1.36 -3.61; Ti 0.49 -3.29 -2.17"}, "saddle of the descent by exchange": {"nearest_neighbours_A": "1 Ti at 2.34, 1 Ti at 2.45, 1 Ti at 2.55, 1 Ti at 2.59", "distance_beyond_the_edge's_row_A": -0.88, "height_over_the_edge's_row_A": 1.4, "most_displaced_atom_of_the_slab": "Ti, by 0.73 Å", "adatom's_Hirshfeld_moment_muB_along_the_top_layer's": 0.0, "change_in_the_work_function_eV": -0.02, "adatom's_rough_share_of_the_motion_along_the_path": 0.25, "atoms_around_the_adatom_A": "W 0.00 0.00 0.00; Ti -0.70 1.91 -1.16; Ti 0.95 -1.23 -1.88; Ti -1.80 -0.91 -1.57; Ti 2.12 1.16 -0.95; Ti 0.65 0.94 -3.41; Ti -3.55 1.11 -1.11"}, "site at the step's foot": {"nearest_neighbours_A": "2 Ti at 2.47, 2 Ti at 2.49, 1 Ti at 2.78", "distance_beyond_the_edge's_row_A": 2.14, "height_over_the_edge's_row_A": -0.34, "most_displaced_atom_of_the_slab": "Ti, by 0.22 Å", "adatom's_Hirshfeld_moment_muB_along_the_top_layer's": 0.0, "change_in_the_work_function_eV": 0.07, "atoms_around_the_adatom_A": "W 0.00 0.00 0.00; Ti -1.56 0.09 -1.91; Ti 1.55 0.09 -1.92; Ti 1.46 -2.02 -0.02; Ti -1.46 -2.02 -0.02; Ti 0.00 2.47 -1.28; Ti 0.00 -2.21 -2.30; Ti 2.95 2.54 -1.23; Ti -2.95 2.54 -1.23; Ti 0.00 1.34 -3.88"}, "saddle along the step's foot": {"nearest_neighbours_A": "1 Ti at 2.37, 1 Ti at 2.53, 2 Ti at 2.58", "distance_beyond_the_edge's_row_A": 2.84, "height_over_the_edge's_row_A": -0.51, "most_displaced_atom_of_the_slab": "Ti, by 0.43 Å", "adatom's_Hirshfeld_moment_muB_along_the_top_layer's": 0.01, "change_in_the_work_function_eV": 0.03, "adatom's_rough_share_of_the_motion_along_the_path": 0.82, "atoms_around_the_adatom_A": "W 0.00 0.00 0.00; Ti 0.01 -0.68 -2.27; Ti 0.01 -2.51 -0.33; Ti -1.42 1.74 -1.26; Ti 1.43 1.74 -1.26; Ti -2.67 -0.76 -1.63; Ti 2.69 -0.76 -1.63; Ti -2.88 -2.91 -0.03; Ti 2.89 -2.91 -0.03"}, "rearranged structure": {"nearest_neighbours_A": "1 Ti at 2.51, 2 Ti at 2.61, 1 Ti at 2.63, 1 Ti at 2.66, 1 Ti at 2.69, 1 Ti at 2.76", "distance_beyond_the_edge's_row_A": 0.08, "height_over_the_edge's_row_A": -0.33, "most_displaced_atom_of_the_slab": "Ti, by 2.85 Å, with its neighbours 1 W at 2.63, 1 Ti at 2.65, 1 Ti at 2.68, 1 Ti at 2.77, 1 Ti at 2.99 Å", "adatom's_Hirshfeld_moment_muB_along_the_top_layer's": 0.01, "change_in_the_work_function_eV": -0.13, "atoms_around_the_adatom_A": "W 0.00 0.00 0.00; Ti 1.38 -0.53 -2.03; Ti -2.53 0.52 0.34; Ti -0.58 2.13 -1.40; Ti 0.78 2.35 0.86; Ti 2.63 0.05 0.44; Ti -1.74 -0.38 -2.01; Ti 1.09 -2.53 -0.12; Ti -1.97 -2.28 -0.17; Ti 2.29 2.02 -1.32; Ti -0.39 -2.83 -2.40; Ti -0.35 0.93 -4.00"}}, "clean_surface": {"work_function_eV": {"PBEsol": 4.03, "r²SCAN+rVV10": 3.87, "RPBE": 3.72}, "largest_Hirshfeld_moment_of_an_atom_muB": {"PBEsol": 0.54, "r²SCAN+rVV10": 1.8, "RPBE": 1.23}}, "free_atom": {"moment_muB": {"PBEsol": 6.0, "r²SCAN+rVV10": 6.0, "RPBE": 6.0}, "note": "Each is that method's lowest state, while the real atom has 4 unpaired electrons (by ASE's table)."}, "notes_on_the_results": {"doubts": ["The search met a structure in which the atom has gone beneath the surface, or displaced or reacted with its atoms, and which is 0.45 eV lower in PBEsol. So any barriers are those of a metastable adatom, and the barrier to that structure, which wasn't calculated, may be lower.", "In PBEsol a path between sites leads down into a rearranged structure, on the corrected potential. It wasn't counted as a hop, so the atom may well sink or react before it hops, and no rates are given.", "For the site at the brink, saddle along the step's foot and rearranged structure, the program warned in PBEsol that it couldn't confirm the electronic state as the lowest."]}, "run_times": ["r²SCAN+rVV10 relaxation of a bulk metal in the DFT code (2 atoms): 12 s on 8 vCPUs (AMD EPYC).", "r²SCAN+rVV10 relaxation of a clean slab (108 atoms): 258 s on one H100.", "PBEsol relaxation of a bulk metal in the DFT code (2 atoms): 9 s on 8 vCPUs (AMD EPYC).", "PBEsol relaxation of a clean slab (108 atoms): 36 s on one H100.", "PBEsol relaxation of a clean slab (108 atoms): 3,318 s on 16 vCPUs (Intel Xeon 6975P-C).", "search for sites and paths on the learned potential PET-MAD-S v1.6.0 (109 atoms): 2,553 s on 8 vCPUs (AMD EPYC).", "PBEsol single points that steer the search in the DFT code, 13 runs (109 atoms): 3,164 to 5,066 s each on 32 vCPUs (AMD EPYC 9755, Intel Xeon 6975P-C, Intel Xeon Platinum 8488C).", "PBEsol single points that steer the search in the DFT code, 3 runs (109 atoms): 3,629 to 4,156 s each on 16 vCPUs (AMD EPYC 9755, Intel Xeon 6975P-C).", "search for sites and paths on the learned potential PET-OMAD-S v1.0.0, corrected to the DFT points so far (109 atoms): 876 s on 16 vCPUs (Intel Xeon).", "search for sites and paths on the learned potential PET-OMAD-S v1.0.0, corrected to the DFT points so far, 3 runs (109 atoms): 350 to 980 s each on 8 vCPUs (AMD EPYC).", "PBEsol points that settle a minimum, and its search for lower states, in the DFT code, 2 runs (109 atoms): 7,510 to 8,221 s each on 16 vCPUs (Intel Xeon 6975P-C).", "PBEsol points that settle a saddle, and its search for lower states, in the DFT code, 6 runs (109 atoms): 3,753 to 9,015 s each on 32 vCPUs (AMD EPYC 9755, Intel Xeon 6975P-C, Intel Xeon Platinum 8488C).", "PBEsol points that settle a saddle, and its search for lower states, in the DFT code, 2 runs (109 atoms): 8,331 to 9,336 s each on 16 vCPUs (AMD EPYC 9755, Intel Xeon 6975P-C).", "PBEsol points that settle a minimum, and its search for lower states, in the DFT code (109 atoms): 4,272 s on 32 vCPUs (AMD EPYC 9755).", "PBEsol single point of a clean slab, with the search for lower states, in the DFT code (108 atoms): 70 s on one H100.", "PBEsol states of a free atom in the DFT code (1 atoms): 13 s on 8 vCPUs (AMD EPYC).", "PBEsol single points for the adatom's vibrations in the DFT code, 2 runs (109 atoms): 66 to 74 s each on one H100.", "r²SCAN+rVV10 single point of a clean slab, with the search for lower states, in the DFT code (108 atoms): 91 s on one H100.", "r²SCAN+rVV10 states of a free atom in the DFT code (1 atoms): 31 s on 8 vCPUs (AMD EPYC).", "r²SCAN+rVV10 points that settle a minimum, and its search for lower states, in the DFT code, 2 runs (109 atoms): 117 to 142 s each on one H100.", "r²SCAN+rVV10 points that settle a saddle, and its search for lower states, in the DFT code, 2 runs (109 atoms): 154 to 175 s each on one H100.", "RPBE relaxation of a bulk metal in the DFT code (2 atoms): 9 s on 8 vCPUs (AMD EPYC).", "RPBE relaxation of a clean slab, 2 runs (108 atoms): 24 to 63 s each on one H100.", "RPBE single point of a clean slab, with the search for lower states, in the DFT code (108 atoms): 40 s on one H100.", "RPBE states of a free atom in the DFT code (1 atoms): 13 s on 8 vCPUs (AMD EPYC).", "RPBE points that settle a minimum, and its search for lower states, in the DFT code, 2 runs (109 atoms): 78 to 90 s each on one H100.", "RPBE points that settle a saddle, and its search for lower states, in the DFT code, 2 runs (109 atoms): 118 to 119 s each on one H100."]}